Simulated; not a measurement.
{"formula": "NaLi2HgF8", "space_group": "P2/m", "property": "relaxed structure and formation energy", "method": {"name": "r²SCAN", "program": "dft", "known_error": "On oxides and halides in our tests, it missed measured formation enthalpies by 0.07 eV per atom and volumes by 1% on average. Its competing phases and elements may have used any of our builds. Put on one zero, their energies agreed within 0.13 meV per atom in nine of ten, but about one magnetic run in fifty ended in another state."}, "notes": ["The values with spin–orbit coupling rest on a further run, with no atom moved and the spins started along c. All the others leave it out.", "The hull is built from a list of measured and predicted phases of these elements, in the same method. Most of those were relaxed by a learned potential and then loosely by DFT, which in a few left the potential's cell as it was.", "A label such as F1 counts that element's sites, in the structure's order.", "The formation energy is relative to bcc Na, bcc Li, solid Hg and F₂ molecules.", "Our list of phases has no other structure of this formula, so none was compared.", "Its gap is called direct or indirect in the zone of the magnetic cell, which is 4 times as large as the crystal's primitive cell and folds its bands.", "The gap of a halide in r²SCAN is typically 25 to 35% too narrow, by our tests.", "r²SCAN can choose the wrong magnetic order, or give one to a crystal that really has none."], "caution": "Some of these results are doubtful; see the notes after them.", "values": {"formation_energy_eV_per_atom": -1.955, "energy_above_hull_meV_per_atom": 63, "cohesive_energy_eV_per_atom": 2.93, "band_gap_eV": 1.17, "gap_is_direct": false, "least_direct_gap_eV": 1.21, "density_g_per_cm3": 4.33, "volume_Å3_per_atom": 12.45, "magnetic_order": "antiferromagnetic", "kind_of_order_is_decided_in_this_method": false, "net_moment_μB_per_formula_unit": 0.0, "formation_energy_with_spin_orbit_eV_per_atom": -1.965, "band_gap_with_spin_orbit_eV": 1.12, "dimensions_of_bonding": 3, "is_polar": false, "nearest_neighbours_Å": {"F–F": 1.94, "Li–F": 1.98, "Hg–F": 2.08, "Na–F": 2.25}, "neighbours": {"Na": "6 F (4 at 2.25 and 2 at 2.37 Å) [NaF₆ octahedron, angles 74 to 106°]", "Li": "6 F (2 at 1.98 and 4 at 2.03 Å)", "Hg": "6 F at 2.08 Å [HgF₆ octahedron, angles 81 to 99°]", "F1": "1 F at 1.94 Å, 2 Li at 2.03 Å and 1 Na at 2.37 Å", "F2": "2 Li at 2.03 Å and 1 Hg at 2.08 Å", "F3": "1 Li at 1.98 Å, 1 Hg at 2.08 Å and 1 Na at 2.25 Å"}, "shortest_distances_of_other_pairs_Å": {"Li–Li": 3.2, "Na–Hg": 3.38, "Li–Hg": 3.69, "Na–Li": 3.77}, "lowest_mixture_of_other_formulas": [{"formula": "NaHgF4", "space_group": "I4/mcm", "share_of_atoms": 0.5, "formation_energy_eV_per_atom": -1.907, "structure_is_by_analogy": true}, {"formula": "LiF", "space_group": "Fm-3m", "share_of_atoms": 0.333, "formation_energy_eV_per_atom": -3.171, "structure_is_from": "the Materials Project"}, {"formula": "F2", "space_group": "C2/c", "share_of_atoms": 0.167, "formation_energy_eV_per_atom": -0.048, "structure_is_from": "the Materials Project"}], "energy_above_that_mixture_meV_per_atom": 63}, "structure": {"cell": {"a": 4.657, "b": 6.762, "c": 4.745, "beta": 90.1}, "sites": [["Na", "1a", 0, 0, 0], ["Li", "2l", 0.5, 0.2636, 0.5], ["Hg", "1b", 0, 0.5, 0], ["F", "2m", 0.3374, 0, 0.6275], ["F", "2n", 0.2973, 0.5, 0.6743], ["F", "4o", 0.2176, 0.2664, 0.1889]], "relaxed_in": "r²SCAN", "before_relaxation": {"source": "a calculated one from the Alexandria database", "space_group": "P2/m", "cell": {"a": 4.77, "b": 6.9, "c": 4.854, "beta": 90.01}, "sites": [["Na", "1a", 0, 0, 0], ["Li", "2l", 0.5, 0.2626, 0.5], ["Hg", "1b", 0, 0.5, 0], ["F", "2m", 0.3248, 0, 0.6098], ["F", "2n", 0.288, 0.5, 0.6685], ["F", "4o", 0.2236, 0.2654, 0.1826]]}}, "notes_on_the_results": {"notes": ["A learned potential took the first steps in at least one of the crystal's relaxations, and DFT finished the one that gave this structure. No distortion of lower symmetry was looked for, except any that an order of spins or orbitals brings, so the crystal may be unstable against one.", "Through its 6 F, Na shares edges with 2 Hg, and corners with 8 Li. Through its 6 F, Li shares edges with 2 Li, and corners with 4 Na and 4 Hg. Through its 6 F, Hg shares edges with 2 Na, and corners with 8 Li.", "The magnetic order is undecided, since the orders that were compared may have ended in different structures or states."]}, "run_times": {"relaxation_and_ground_state": ["The learned potential PET-MAD, first guess at the structure, which DFT may not use (12 atoms): 14 s on 4 vCPUs (AMD EPYC).", "r²SCAN single point, 10 runs: from 11 s (12 atoms, 72 k-points, light settings) to 25 s (24 atoms, 36 k-points, spin-polarised, light settings) on 4 vCPUs (Intel Xeon), summing to 2.7 min.", "r²SCAN single point, 9 runs (spin-polarised): from 5 s (24 atoms, 45 k-points, light settings) to 75 s (48 atoms, 64 k-points) on 16 vCPUs (Intel Xeon), summing to 2.6 min.", "r²SCAN relaxation, 3 runs (spin-polarised): from 11 s (12 atoms, 60 k-points, 6 steps) to 35 s (12 atoms, 280 k-points, 9 steps) on 16 vCPUs (Intel Xeon), summing to 73 s.", "r²SCAN single point (48 atoms, 24 k-points, spin-polarised, light settings): 13 s on 16 vCPUs (AMD EPYC).", "r²SCAN single point, 47 runs (spin-polarised): from 9 s (24 atoms, 16 k-points, light settings) to 3.8 min (48 atoms, 64 k-points) on 4 vCPUs (Intel Xeon), summing to 36 min.", "r²SCAN relaxation, 3 runs (spin-polarised, 6 steps): from 51 s (24 atoms, 36 k-points) to 2.4 min (48 atoms, 18 k-points) on 4 vCPUs (Intel Xeon), summing to 5.0 min.", "r²SCAN single point with band energies, 3 runs (48 atoms, 64 k-points, spin-polarised): from 57 s (bands at 57 k-points) to 2.4 min (bands at 91 k-points) on 16 vCPUs (Intel Xeon), summing to 4.7 min.", "r²SCAN single point with band energies (48 atoms, 12 k-points, bands at 11 k-points, spin-polarised): 55 s on 4 vCPUs (Intel Xeon).", "r²SCAN+SOC single point with band energies (48 atoms, 12 k-points, bands at 11 k-points): 5.3 min on 16 vCPUs (Intel Xeon).", "Together these used 6.7 vCPU-hours."]}}